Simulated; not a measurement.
{"formula": "NbV5Fe6", "space_group": "Cmmm", "property": "plasma frequency and Fermi velocity", "method": {"name": "r²SCAN", "program": "The DFT code and BoltzTraP2 26.3.1", "known_error": "In our tests on 28 metals, its plasma frequencies missed the measured ones by 13% in the median and were mostly too high, most of all in the magnets Fe and FeSn, at 1.7 and 2.6 times the measured."}, "notes": ["BoltzTraP2 interpolated the bands from 10912 irreducible k-points. The sums over the Fermi surface are at 300 K, without spin–orbit coupling. The plasma frequency is Drude's, unscreened. All electrons are taken to have one mean free path λ, which isn't calculated. Correlations that make electrons heavier are left out.", "These are the figures of the magnetic order that is given, and can change much with that order.", "The remaining notes are on the crystal's structure and ground state.", "r²SCAN puts the magnetic metals Cr, Fe and Co too low in energy beside many of their compounds, so one that has been made can seem unstable, most of all where that element is among its competing phases.", "r²SCAN can give a metal moments that are too large, or that the real one lacks, and can choose the wrong order."], "structure": {"cell": {"a": 4.187, "b": 12.592, "c": 5.942}, "sites": [["Nb", "2a", 0, 0, 0], ["V", "2d", 0, 0, 0.5], ["V", "4i", 0, 0.3317, 0], ["V", "4j", 0, 0.3333, 0.5], ["Fe", "4l", 0, 0.5, 0.2601], ["Fe", "8n", 0, 0.1703, 0.2546]], "relaxed_in": "r²SCAN", "starting_structure": "a calculated one from the Alexandria database"}, "values": {"plasma_frequency_eV": 4.11, "rms_fermi_velocity_1e5_m_per_s": 3.19, "resistivity_times_mean_free_path_1e-16_ohm_m2": 10.1, "lowest_plasma_frequency_eV": 3.99, "highest_plasma_frequency_eV": 4.33, "resistivity_times_mean_free_path_along_best_axis_1e-16_ohm_m2": 9.45, "resistivity_times_mean_free_path_along_worst_axis_1e-16_ohm_m2": 10.7, "spin_polarisation_of_current_percent": 28}, "ground_state": {"method": "r²SCAN", "program": "dft", "energy_above_hull_meV_per_atom": 92, "magnetic_order": "ferrimagnetic"}, "notes_on_the_results": {"notes": ["The plasma frequency is 4.33 eV along c, 4.00 along a and 3.99 along b, with a root mean square of 4.11.", "The resistivity times λ is 9.45 × 10⁻¹⁶ Ω m² along c, 10.3 along a and 10.7 along b, with a harmonic mean of 10.1.", "The mean plasma frequency is 3.29 eV for the majority spin and 2.46 eV for the minority spin, which add in squares. In these sums the two spins have 0.56 and 0.27 states per eV and atom, with root-mean-square velocities of 3.12 and 3.33 × 10⁵ m/s. With one relaxation time, the current's spin polarisation is 28%, in favour of the majority spin."]}, "run_times": {"this_property": ["r²SCAN single point with band energies, 48 runs (12 atoms, 560 k-points, spin-polarised): from 21 s (bands at 228 k-points) to 86 s (bands at 436 k-points) on 16 vCPUs, summing to 33 min.", "BoltzTraP2, band interpolation and Boltzmann transport, 4 runs (12 atoms, 23 bands): from 6 s (99 irreducible k-points) to 21 s (1,530 irreducible k-points) on 4 vCPUs (AMD EPYC), summing to 44 s.", "BoltzTraP2, band interpolation and Boltzmann transport, 2 runs (12 atoms, 23 bands): 64 s (4,048 irreducible k-points) and 7.3 min (10,912 irreducible k-points) on 32 vCPUs (AMD EPYC).", "Together these used 13 vCPU-hours."]}}